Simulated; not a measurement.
{"formula": "Nb3Pt", "space_group": "Pm-3n", "property": "vacancy", "of": {"defect": "Pt vacancy", "charge": 0}, "method": {"name": "r²SCAN supercell, relaxed in a fixed cell", "program": "dft", "known_error": "In 25 pure metals the vacancy's energy was 0.3 eV from the measured one on average and up to 1.1 eV off; no alloy or metallic compound was checked, and of magnetic compounds only two oxides, whose O vacancies were 0.3 and 0.9 eV too high."}, "notes": ["It is in a supercell of 64 atoms that repeats every 10.3 Å.", "In the compound the chemical potential of Pt is at most its element's, and wherever it is lower, the vacancy costs less by as much.", "The values leave out spin–orbit coupling."], "values": {"formation_energy_with_its_atom_put_in_its_element_eV": 4.84, "the_same_with_no_atom_moved_eV": 4.96, "element_as": "fcc Pt (space group Fm-3m)", "change_of_net_moment_muB": 0.0}, "structure": {"cell": {"a": 5.171}, "sites": [["Nb", "6c", 0.25, 0, 0.5], ["Pt", "2a", 0, 0, 0]], "relaxed_in": "r²SCAN", "starting_structure": "a measured one from the Crystallography Open Database"}, "ground_state": {"method": "r²SCAN", "program": "dft", "energy_above_hull_meV_per_atom": 0, "magnetic_order": "none"}, "notes_on_the_results": {"notes": ["Relaxing moves the nearest atoms: 12 Nb by 0.04 Å inwards on average.", "A learned potential (PET-OMat) gave DFT its first guess, and found no other low minimum by pushing the atoms around this vacancy."]}, "run_times": {"this_property": ["The learned potential PET-OMat, relaxations of a supercell with a vacancy (63 atoms, 1 defect position): 19 s on 16 vCPUs (Intel Xeon).", "r²SCAN relaxation in a fixed cell, 2 runs (3×3×3 k-mesh): 2.7 min (64 atoms, 3 steps) and 3.4 min (63 atoms, 5 steps) on 16 vCPUs.", "r²SCAN single point, 4 runs (63 atoms): from 26 s (3×3×3 k-mesh) to 3.8 min (3×3×3 k-mesh, spin-polarised) on 16 vCPUs, summing to 9.0 min.", "r²SCAN single point, 2 runs (8 atoms): 2 s (6×6×6 k-mesh) and 13 s (1,024 k-points) on 4 vCPUs.", "Together these used 4.1 vCPU-hours.", "Its runs, timed or not, include those on the perfect crystal, but not any shared ones behind its element's energy."]}}